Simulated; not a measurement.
{"formula": "BeSiSb2", "space_group": "I-42d", "property": "relaxed structure and formation energy", "method": {"name": "r²SCAN+rVV10", "program": "dft", "known_error": "On compounds with a large volume per atom in our tests, it missed measured formation enthalpies by 0.06 eV per atom and volumes by 1.7% on average. Its competing phases and elements may have used one too. Put on one zero, their energies agreed within 0.13 meV per atom in nine of ten, but about one magnetic run in fifty ended in another state."}, "notes": ["A learned potential took the relaxation's first steps, and DFT finished it. No distortion of lower symmetry was looked for, except any that an order of spins or orbitals brings, so the crystal may be unstable against one.", "The values with spin–orbit coupling rest on a further run, with no atom moved. All the others leave it out.", "The hull is built from a list of measured and predicted phases of these elements, in the same method. Most of those were relaxed by a learned potential and then loosely by DFT, which in a few left the potential's cell as it was.", "The formation energy is relative to hcp Be, diamond Si and rhombohedral Sb.", "Our list of phases has no other structure of this formula, so none was compared.", "Without spin–orbit coupling, a narrow gap in r²SCAN+rVV10 of a compound of Sb, Te, Hg or Tl can be too wide as well as too narrow.", "With spin–orbit coupling a gap in r²SCAN+rVV10 is usually too narrow, so it needn't be nearer the real one than the gap without."], "caution": "Some of these results are doubtful; see the notes after them.", "structure": {"cell": {"a": 5.795, "c": 11.588}, "sites": [["Be", "4a", 0, 0, 0], ["Si", "4b", 0, 0, 0.5], ["Sb", "8d", 0.2283, 0.25, 0.125]], "relaxed_in": "r²SCAN+rVV10", "before_relaxation": {"source": "a calculated one from the Alexandria database", "space_group": "I-42d", "cell": {"a": 5.85, "c": 11.711}, "sites": [["Be", "4a", 0, 0, 0], ["Si", "4b", 0, 0, 0.5], ["Sb", "8d", 0.2263, 0.25, 0.125]]}}, "values": {"formation_energy_eV_per_atom": 0.039, "energy_above_hull_meV_per_atom": 39, "cohesive_energy_eV_per_atom": 3.53, "band_gap_eV": 0.58, "gap_is_direct": false, "least_direct_gap_eV": 0.99, "density_g_per_cm3": 4.79, "volume_Å3_per_atom": 24.32, "magnetic_order": "none", "formation_energy_with_spin_orbit_eV_per_atom": 0.041, "band_gap_with_spin_orbit_eV": 0.4, "least_direct_gap_with_spin_orbit_eV": 0.81, "dimensions_of_bonding": 3, "is_polar": false, "nearest_neighbours_Å": {"Be–Sb": 2.44, "Si–Sb": 2.58}, "neighbours": {"Be": "4 Sb at 2.44 Å [tetrahedron]", "Si": "4 Sb at 2.58 Å [tetrahedron]", "Sb": "2 Be at 2.44 Å and 2 Si at 2.58 Å"}, "shortest_distances_of_other_pairs_Å": {"Sb–Sb": 3.92}, "lowest_mixture_of_other_formulas": [{"formula": "Sb", "share_of_atoms": 0.5}, {"formula": "Be", "share_of_atoms": 0.25}, {"formula": "Si", "share_of_atoms": 0.25}], "energy_above_that_mixture_meV_per_atom": 39}, "notes_on_the_results": {"notes": ["With a gap as narrow as this crystal's, r²SCAN+rVV10 can put the wrong valley lowest, as it does in Ge.", "The relaxed crystal is itself among the listed phases, one built by analogy with a form of BeSiAs₂.", "No moments survive from a start with parallel spins.", "The band gap is indirect, from Γ to a point near k = (0, 0, 0.89). The least direct gap lies at a point near k = (0.01, 0, 0.08). Here k is in the reciprocal axes of the conventional cell."]}, "run_times": {"relaxation_and_ground_state": ["The learned potential PET-MAD, first guess at the structure, which DFT may not use (8 atoms): 14 s on 4 vCPUs (Intel Xeon).", "r²SCAN+rVV10 single point, 3 runs (8 atoms): from 7 s (75 k-points) to 10 s (200 k-points) on 4 vCPUs, summing to 27 s.", "r²SCAN+rVV10 relaxation (8 atoms, 5×5×5 k-mesh, 5 steps): 19 s on 4 vCPUs (Intel Xeon Platinum 8259CL).", "r²SCAN+rVV10 single point with band energies, 5 runs (8 atoms, 147 k-points): from 7 s (bands at 6 k-points) to 19 s (bands at 70 k-points) on 4 vCPUs (AMD EPYC), summing to 55 s.", "r²SCAN+rVV10+SOC single point with band energies, 2 runs (8 atoms, 75 k-points): 7 s (bands at 12 k-points) and 8 s (with a search for the band edges over many further k-points) on 16 vCPUs (AMD EPYC).", "Together these used 12 vCPU-minutes."]}}